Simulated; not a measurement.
{"material": "amorphous SiO₂/largely crystalline HfO₂ with an oxide layer of 50% Ca and 50% U", "family": "dipole layers between amorphous silica and largely crystalline hafnia", "design": {"dopant": "U", "codopant": "Ca", "share": 50}, "added_cations_1e14_per_cm2": {"Ca": 3.63, "U": 3.63}, "method": "Learned potentials made this structure. NEP89 quenched the two films, and PET-MAD relaxed them, and then, with every mass set to 25 u, melted the middle of the stack at 5000 K, held it at 3200 K for 4.5 ps, cooled it to 1400 K in 9 ps and then to 100 K, and relaxed it. r²SCAN at 500 eV (PAW, Γ point, dipole correction) then relaxed it for up to 12 steps, towards 0.12 eV/Å. Atoms tagged 0 stayed where the potentials put them, and those tagged 2 moved as one body. The undoped stacks' and crystalline oxides' values were calculated beforehand in the DFT code, with the same PAW files. A threshold shift is the vacuum step of a blank, which is the same stack with a layer of HfO₂, less this stack's.", "check_against_measurements": "This method missed its check: for six elements, differences between mean shifts were 0.32 V off, where 0.25 was allowed and predicting no change gives 0.44. That supports a large change's direction, and not its size. The other quantities are unchecked. No measured shift was compared for Ca. No measured shift was compared for U.", "limits": "There is no silicon channel, gate metal or fixed charge, and the layer was put at the interface by hand. The potentials have no explicit long-range electrostatics. PET-MAD's energies favour large dipoles more than r²SCAN's do, so it probably exaggerates differences between layers. The slab's free faces can set its gap. The melt's height is fixed by an assumed volume for each oxide, which the added thickness mostly repeats.", "note": "This is one small glass. Its step scatters from glass to glass by 0.6 to 1.2 V, depending on the layer, so only the mean of many is a prediction. A state's shares are as the DFT code divides it among the atoms, and another division would give other shares.", "zero_of_the_shifts": "The blank only adds HfO₂ to HfO₂, which should shift nothing, yet its vacuum step lies 0.26 ± 0.05 V from that of the stack with no layer, for an unknown cause. So the zero of these shifts is unsure by about that much, and those from the blank were mostly more negative than the measured ones.", "threshold_shift_of_all_cells_V": {"mean": -0.321, "standard_error": 0.074, "cells": 124, "mean_from_the_stack_with_no_layer": -0.041}, "r2SCAN": {"vacuum_step_hafnia_less_silica_eV": 0.721, "slab_gap_eV": 0.997, "highest_filled_state_shares": {"O": 0.96, "Si": 0.0, "Hf": 0.04, "Ca": 0.0, "U": 0.0}, "lowest_empty_state_shares": {"O": 0.09, "Si": 0.0, "Hf": 0.0, "Ca": 0.0, "U": 0.91}, "threshold_shift_V": -2.306, "largest_force_left_eV_per_angstrom": 0.07, "dopants": {"Ca": {"effective_coordination_number": 5.07, "oxygen_bond_angstrom": 2.364, "share_of_its_oxygens_on_Si": 0.26, "share_of_its_oxygens_on_Hf": 0.53}, "U": {"effective_coordination_number": 4.76, "oxygen_bond_angstrom": 2.042, "share_of_its_oxygens_on_Si": 0.15, "share_of_its_oxygens_on_Hf": 0.5}}, "Si_O_Si_bridges": 43, "oxygens_on_one_Si": 9, "O_O_bonds": 0}, "structure_from_the_learned_potentials": {"cell_angstrom": [10.5, 10.5, 30.0], "elements": "O O Si O O O O Si O O O Si O O O Si O Si Si O O O O O O O Si O Si Si O O O Si O O Si O Si O Si O O O O Si O O Si O Si O O O O Si O O Si O O Si Si O O Si Si O Si Si O O O Hf O Hf O Hf Hf Hf Hf Hf O O O O O Hf O O O O O O O Hf O Hf O Hf O Hf O O Hf O Hf O Hf O O O Hf O O O O Hf O O O O O Hf O Hf Hf O O O Hf O Hf O O O O Hf O Hf O O O O O O O O Ca O O O Ca U O O O O O O O U U U Ca Ca O O", "tags": "011101100111100111110100110110010101000001100110000011000111101100001101111222121222221211121211222122211122121111222122121211211211111122222121111111111111111111111111", "positions_angstrom": [[8.967, 6.445, 8.453], [9.525, 0.407, 11.067], [2.755, 3.146, 11.74], [4.612, 6.61, 10.185], [9.405, 0.626, 8.339], [5.902, 5.716, 12.083], [9.328, 4.894, 10.609], [9.169, 3.607, 6.584], [5.308, 5.463, 5.625], [3.765, 4.414, 11.899], [8.168, 5.927, 12.688], [7.078, 6.866, 11.94], [2.874, 10.115, 12.828], [7.286, 8.563, 8.216], [1.901, 3.538, 7.866], [9.272, 10.15, 12.496], [7.245, 0.196, 9.741], [2.058, 4.36, 9.208], [8.858, 10.473, 9.677], [2.913, 9.81, 10.175], [4.008, 9.13, 7.705], [3.677, 4.575, 9.237], [6.119, 5.39, 8.057], [0.86, 5.498, 9.126], [3.45, 1.727, 11.392], [8.963, 3.113, 19.389], [3.455, 10.267, 8.701], [5.337, 10.29, 14.057], [3.491, 0.103, 11.485], [6.698, 5.622, 6.506], [3.082, 10.198, 5.543], [10.254, 0.433, 13.461], [2.336, 0.606, 7.877], [2.842, 7.105, 14.068], [7.866, 4.524, 6.159], [7.677, 10.423, 12.781], [9.377, 0.523, 6.712], [7.292, 7.122, 6.15], [1.704, 3.716, 6.263], [3.676, 7.601, 5.41], [1.979, 0.696, 6.282], [9.634, 8.566, 12.604], [6.449, 8.166, 12.677], [3.804, 6.419, 7.59], [4.608, 0.813, 9.224], [10.376, 7.45, 13.586], [5.254, 10.321, 11.47], [8.884, 2.026, 6.259], [8.414, 7.812, 9.127], [9.402, 3.874, 8.169], [4.685, 5.792, 8.781], [0.396, 0.261, 6.134], [1.721, 3.518, 10.548], [1.396, 7.856, 13.941], [2.661, 4.949, 5.7], [9.754, 5.168, 9.074], [0.123, 4.007, 5.901], [4.044, 3.016, 16.351], [6.203, 9.76, 12.859], [3.542, 7.006, 12.565], [7.593, 7.302, 10.474], [7.172, 8.71, 6.582], [9.502, 5.07, 12.222], [6.222, 2.31, 10.995], [8.358, 9.813, 6.213], [4.127, 9.036, 6.089], [3.829, 6.07, 6.007], [2.122, 2.226, 5.706], [4.336, 5.927, 11.681], [5.906, 0.964, 10.258], [5.762, 9.239, 5.916], [9.438, 8.934, 9.56], [5.726, 9.387, 18.548], [3.543, 1.534, 17.879], [10.218, 6.853, 20.388], [3.905, 9.396, 23.055], [0.404, 5.515, 24.535], [2.152, 1.559, 24.159], [5.612, 8.769, 20.342], [7.4, 4.152, 23.066], [5.896, 2.971, 20.294], [2.153, 6.812, 24.163], [9.143, 5.562, 22.584], [7.405, 7.96, 24.59], [9.141, 0.311, 22.572], [0.403, 7.958, 24.586], [7.517, 9.107, 20.958], [0.403, 4.149, 23.061], [2.118, 0.049, 18.379], [3.376, 1.64, 20.054], [10.457, 2.019, 17.621], [5.656, 8.282, 22.775], [9.105, 0.031, 19.148], [2.152, 5.561, 22.58], [6.151, 3.923, 14.896], [1.162, 6.745, 18.759], [7.4, 2.707, 24.588], [7.402, 9.398, 23.056], [9.149, 3.036, 22.772], [9.212, 5.037, 20.364], [9.152, 8.282, 22.772], [0.402, 9.397, 23.057], [7.397, 0.265, 24.53], [5.939, 4.464, 18.749], [3.403, 10.218, 14.807], [0.419, 9.455, 20.896], [9.148, 1.561, 24.158], [5.651, 3.035, 22.774], [2.122, 0.028, 20.368], [5.654, 5.564, 22.582], [3.812, 9.463, 20.943], [10.041, 5.222, 18.481], [9.193, 1.422, 20.532], [1.701, 0.812, 15.304], [3.904, 0.262, 24.529], [2.154, 3.032, 22.769], [0.403, 2.705, 24.581], [9.254, 8.576, 19.993], [5.65, 0.312, 22.57], [3.903, 7.956, 24.586], [7.353, 4.282, 20.974], [2.153, 8.282, 22.772], [7.469, 2.593, 17.022], [5.654, 6.811, 24.168], [0.776, 1.649, 20.497], [2.554, 4.585, 16.33], [5.651, 1.558, 24.159], [10.328, 8.225, 18.088], [9.501, 7.284, 14.93], [0.395, 0.264, 24.528], [2.087, 3.289, 20.215], [4.194, 0.114, 16.554], [4.117, 5.716, 19.315], [7.983, 7.368, 18.832], [1.467, 6.057, 16.961], [0.761, 3.75, 15.627], [7.4, 5.515, 24.546], [9.152, 6.812, 24.168], [3.9, 2.704, 24.588], [3.903, 4.148, 23.062], [2.15, 0.309, 22.576], [5.407, 6.883, 20.119], [3.903, 5.514, 24.537], [4.08, 4.032, 20.783], [8.226, 4.959, 16.7], [0.166, 6.08, 12.695], [3.067, 7.448, 18.778], [1.942, 2.887, 13.11], [7.073, 0.485, 17.904], [2.319, 3.219, 18.186], [3.577, 8.218, 15.03], [7.177, 1.51, 20.574], [6.908, 3.527, 12.741], [5.942, 4.009, 16.773], [5.393, 2.043, 18.492], [0.305, 4.105, 21.012], [6.625, 7.104, 16.343], [9.307, 2.074, 15.31], [9.419, 3.634, 12.933], [2.178, 5.285, 19.73], [2.92, 5.618, 14.651], [8.458, 7.436, 16.858], [0.366, 2.239, 14.275], [9.448, 3.515, 17.266], [0.175, 10.31, 17.175], [4.582, 8.13, 17.11], [8.411, 9.392, 16.631], [4.247, 5.515, 17.234]]}, "structure_after_r2SCAN": {"cell_angstrom": [10.5, 10.5, 30.0], "elements": "O O Si O O O O Si O O O Si O O O Si O Si Si O O O O O O O Si O Si Si O O O Si O O Si O Si O Si O O O O Si O O Si O Si O O O O Si O O Si O O Si Si O O Si Si O Si Si O O O Hf O Hf O Hf Hf Hf Hf Hf O O O O O Hf O O O O O O O Hf O Hf O Hf O Hf O O Hf O Hf O Hf O O O Hf O O O O Hf O O O O O Hf O Hf Hf O O O Hf O Hf O O O O Hf O Hf O O O O O O O O Ca O O O Ca U O O O O O O O U U U Ca Ca O O", "tags": "011101100111100111110100110110010101000001100110000011000111101100001101111222121222221211121211222122211122121111222122121211211211111122222121111111111111111111111111", "positions_angstrom": [[8.967, 6.445, 8.453], [9.566, 0.429, 11.044], [2.798, 3.184, 11.735], [4.627, 6.618, 10.173], [9.405, 0.626, 8.339], [5.939, 5.758, 12.087], [9.333, 4.934, 10.617], [9.169, 3.607, 6.584], [5.308, 5.463, 5.625], [3.794, 4.467, 11.874], [8.207, 6.012, 12.704], [7.099, 6.923, 11.958], [2.91, 10.174, 12.84], [7.286, 8.563, 8.216], [1.901, 3.538, 7.866], [9.323, 10.233, 12.505], [7.255, 0.194, 9.747], [2.059, 4.363, 9.21], [8.869, 10.471, 9.681], [2.924, 9.827, 10.183], [4.008, 9.13, 7.705], [3.678, 4.574, 9.216], [6.119, 5.39, 8.057], [0.86, 5.498, 9.126], [3.486, 1.765, 11.373], [9.306, 3.365, 19.448], [3.455, 10.267, 8.701], [5.392, 10.406, 14.039], [3.512, 0.14, 11.484], [6.698, 5.622, 6.506], [3.082, 10.198, 5.543], [10.253, 0.588, 13.463], [2.336, 0.606, 7.877], [2.953, 7.208, 14.088], [7.866, 4.524, 6.159], [7.716, 10.481, 12.754], [9.377, 0.523, 6.712], [7.292, 7.122, 6.15], [1.704, 3.716, 6.263], [3.676, 7.601, 5.41], [1.979, 0.696, 6.282], [9.72, 8.664, 12.633], [6.473, 8.227, 12.69], [3.804, 6.419, 7.59], [4.608, 0.813, 9.224], [10.462, 7.537, 13.601], [5.277, 10.355, 11.463], [8.884, 2.026, 6.259], [8.414, 7.812, 9.127], [9.402, 3.874, 8.169], [4.685, 5.792, 8.781], [0.396, 0.261, 6.134], [1.738, 3.529, 10.555], [1.494, 7.916, 13.932], [2.661, 4.949, 5.7], [9.754, 5.168, 9.074], [0.123, 4.007, 5.901], [4.221, 3.092, 16.332], [6.241, 9.828, 12.85], [3.626, 7.089, 12.569], [7.594, 7.334, 10.478], [7.172, 8.71, 6.582], [9.535, 5.157, 12.228], [6.257, 2.33, 10.978], [8.358, 9.813, 6.213], [4.127, 9.036, 6.089], [3.829, 6.07, 6.007], [2.122, 2.226, 5.706], [4.373, 5.976, 11.69], [5.919, 0.981, 10.254], [5.762, 9.239, 5.916], [9.445, 8.932, 9.544], [5.841, 9.74, 18.675], [3.739, 1.69, 17.935], [10.472, 7.076, 20.432], [4.177, 9.643, 23.117], [0.676, 5.761, 24.597], [2.424, 1.806, 24.22], [5.866, 8.991, 20.429], [7.673, 4.399, 23.127], [6.142, 3.226, 20.355], [2.426, 7.058, 24.225], [9.415, 5.809, 22.646], [7.677, 8.206, 24.652], [9.413, 0.558, 22.634], [0.675, 8.204, 24.648], [7.782, 9.364, 21.01], [0.675, 4.395, 23.122], [2.316, 0.258, 18.474], [3.651, 1.853, 20.09], [10.625, 2.257, 17.594], [5.928, 8.528, 22.836], [9.438, 0.274, 19.261], [2.424, 5.808, 22.642], [6.384, 3.913, 14.981], [1.39, 6.93, 18.758], [7.673, 2.954, 24.65], [7.675, 9.644, 23.117], [9.422, 3.282, 22.834], [9.474, 5.267, 20.462], [9.424, 8.528, 22.833], [0.674, 9.644, 23.119], [7.67, 0.511, 24.592], [6.175, 4.69, 18.828], [3.473, 10.331, 14.819], [0.699, 9.678, 20.968], [9.421, 1.808, 24.22], [5.923, 3.282, 22.836], [2.394, 0.246, 20.466], [5.926, 5.81, 22.644], [4.065, 9.665, 21.007], [10.072, 5.568, 18.492], [9.484, 1.663, 20.65], [1.754, 0.911, 15.294], [4.176, 0.509, 24.59], [2.427, 3.279, 22.831], [0.675, 2.952, 24.643], [9.532, 8.814, 20.088], [5.922, 0.559, 22.632], [4.176, 8.203, 24.648], [7.62, 4.486, 21.023], [2.425, 8.529, 22.833], [7.748, 2.755, 17.173], [5.927, 7.058, 24.23], [1.042, 1.88, 20.575], [2.746, 4.68, 16.356], [5.923, 1.804, 24.22], [10.568, 8.432, 18.146], [9.628, 7.382, 14.962], [0.667, 0.511, 24.59], [2.344, 3.509, 20.283], [4.256, 0.233, 16.554], [4.354, 5.912, 19.308], [8.164, 7.727, 18.894], [1.6, 6.085, 17.01], [0.943, 3.835, 15.618], [7.672, 5.762, 24.608], [9.424, 7.059, 24.229], [4.172, 2.951, 24.65], [4.175, 4.395, 23.124], [2.422, 0.556, 22.637], [5.607, 7.129, 20.085], [4.175, 5.761, 24.599], [4.324, 4.267, 20.822], [8.294, 5.151, 16.737], [0.199, 6.176, 12.675], [3.282, 7.611, 18.676], [2.029, 2.96, 13.128], [7.383, 0.696, 18.16], [2.526, 3.369, 18.225], [3.674, 8.336, 15.043], [7.452, 1.756, 20.476], [6.972, 3.549, 12.779], [6.116, 4.057, 16.858], [5.604, 2.331, 18.458], [0.58, 4.348, 21.067], [6.85, 7.484, 16.442], [9.386, 2.258, 15.319], [9.46, 3.725, 12.944], [2.405, 5.478, 19.723], [3.063, 5.726, 14.671], [8.687, 7.63, 16.956], [0.437, 2.357, 14.305], [9.629, 3.783, 17.344], [0.362, 10.524, 17.287], [4.825, 8.454, 17.159], [8.654, 9.589, 16.726], [4.464, 5.57, 17.223]]}, "run_times": ["melt and quench of 2 cells with the learned potential PET-MAD, 64 runs (168 atoms): 3,967 to 7,503 s each on 4 vCPUs (AMD EPYC).", "r²SCAN relaxation, 128 runs (168 atoms): 435 to 2,648 s each on 16 vCPUs (AMD EPYC, Intel Xeon).", "HSE06 single point, 4 runs (168 atoms): 721 to 2,052 s each on 16 vCPUs (AMD EPYC, Intel Xeon)."]}